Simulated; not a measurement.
{"formula": "HgIn2ZrBr6", "space_group": "R3", "property": "orbital make-up of the electronic states", "method": {"name": "r²SCAN+rVV10, with Löwdin's projections of the states", "program": "our DFT code", "known_error": "In our tests on 61 crystals, our DFT code and VASP agreed within 0.05 eV on a centre and 1 point on a share nine times in ten, but another choice of orbitals often changes a share by 10 to 60% of itself, and typically moves a centre by 0.1 eV, or by 0.3 for an early metal's d and 0.7 for a metal's p."}, "notes": ["Our DFT code projects the states on free atoms' orbitals, made orthogonal by Löwdin's method, and our own script averages over energy, so counts and shares are approximate.", "A shell's centre is the mean energy of the middle 80% of its filled states, over all its element's atoms, and its marks are the means around their 10% and 90% points. Its count includes its share of the bonds, so a formally empty shell has one too.", "Energies are from the valence-band top, and states are counted down to −17 eV. A shell may have gaps between its marks, so its centre is a mean and needn't be a level. Weight in a distant band can pull a mark far out, and the centre too.", "The shares of the highest filled and the lowest empty state are means over any states that are degenerate with them. Those within 0.3 eV can differ, since a flatter band nearby can outweigh that state.", "The rest of the states lies in shells that aren't named, such as most elements' outer s, or in no orbital, as between the atoms. Most metals' empty p shells aren't projected on, so their neighbours' counts and shares take in part of that weight.", "These states are calculated without spin–orbit coupling, which would split Br 4p, Hg 5d and In 5p.", "The remaining notes are on the crystal's structure and ground state.", "The gap of a halide in r²SCAN+rVV10 is typically 25 to 35% too narrow, by our tests."], "values": {"filled_shells": {"Hg 5d": {"electrons_per_atom": 10.0, "centre_eV": -4.87, "lower_mark_eV": -5.0, "upper_mark_eV": -4.7}, "In 5s": {"electrons_per_atom": 1.9, "centre_eV": -2.42, "lower_mark_eV": -5.0, "upper_mark_eV": -0.1}, "In 5p": {"electrons_per_atom": 0.9, "centre_eV": null, "lower_mark_eV": null, "upper_mark_eV": -1.5}, "Zr 4d": {"electrons_per_atom": 2.5, "centre_eV": null, "lower_mark_eV": null, "upper_mark_eV": -1.7}, "Br 4p": {"electrons_per_atom": 5.3, "centre_eV": -2.62, "lower_mark_eV": -4.1, "upper_mark_eV": -1.3}}, "shares_within_0.3_eV_of_the_valence_band_top_percent": {"In 5s": 46, "Br 4p": 33, "Zr 4d": 6, "In 5p": 2, "the rest": 13}, "shares_within_0.3_eV_of_the_conduction_band_bottom_percent": {"Zr 4d": 74, "Br 4p": 15, "In 5p": 6, "the rest": 4}, "shares_of_the_highest_filled_state_percent": {"In 5s": 45, "Br 4p": 34, "Zr 4d": 9, "In 5p": 1, "the rest": 11}, "shares_of_the_lowest_empty_state_percent": {"Zr 4d": 66, "In 5p": 16, "Br 4p": 12, "In 5s": 1, "the rest": 5}}, "structure": {"cell": {"a": 7.42, "c": 23.278}, "sites": [["Hg", "3a", 0, 0, 0], ["In", "3a", 0, 0, 0.1415], ["In", "3a", 0, 0, 0.671], ["Zr", "3a", 0, 0, 0.5028], ["Br", "9b", 0.0827, 0.3221, 0.4393], ["Br", "9b", 0.0875, 0.7394, 0.237]], "relaxed_in": "r²SCAN+rVV10", "starting_structure": "a calculated one from the Alexandria database"}, "ground_state": {"method": "r²SCAN+rVV10", "program": "our DFT code", "energy_above_hull_meV_per_atom": 93, "magnetic_order": "none"}, "notes_on_the_results": {"notes": ["Part of In 5p lies far down, among the s bands, which pull its lower mark down to −14.8 eV, and can pull its centre too, which comes out at −4.72 eV, so neither is given as a value.", "Part of Zr 4d lies far down, among the s bands, which pull its lower mark down to −10.6 eV, and can pull its centre too, which comes out at −3.70 eV, so neither is given as a value."]}, "run_times": {"this_property": ["Our DFT code, r²SCAN+rVV10 single point with density of states (10 atoms, 4×4×4 k-mesh, 9×9×9 k-mesh for the density of states): 68 s on 16 vCPUs (Intel Xeon)."]}}